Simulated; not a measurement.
{"formula": "Zr2RhZn", "space_group": "Amm2", "property": "electric field gradients and quadrupole couplings", "method": {"name": "r²SCAN", "program": "dft", "known_error": "In our tests on 74 crystals, 83 quadrupole couplings of various elements lay typically 10% from the measured ones, and within 25% four times in five, though small ones can be far off."}, "notes": ["The gradients are for atoms at rest. Vzz is the tensor's principal value of largest size. A coupling is the size of eQVzz/h, for the isotope's tabulated quadrupole moment Q (Stone, IAEA, INDC(NDS)-0833, 2021). A site's number counts its element's sites in the structure's order."], "caution": "Some of these results are doubtful; see the notes after them.", "structure": {"cell": {"a": 4.199, "b": 3.411, "c": 10.336}, "sites": [["Zr", "2a", 0, 0, 0], ["Zr", "2b", 0.5, 0, 0.2904], ["Rh", "2a", 0, 0, 0.7347], ["Zn", "2b", 0.5, 0, 0.5682]], "relaxed_in": "r²SCAN", "starting_structure": "a calculated one from the Alexandria database"}, "values": {"sites": {"Zr1": {"Vzz_1e21_V_per_m2": 4.18, "asymmetry": 0.25, "isotope": "91Zr", "quadrupole_coupling_size_MHz": 17.8, "highest_NQR_line_MHz": 5.27}, "Zr2": {"Vzz_1e21_V_per_m2": 1.16, "asymmetry": 0.88, "isotope": "91Zr", "quadrupole_coupling_size_MHz": 4.92, "highest_NQR_line_MHz": 1.33}, "Rh": {"Vzz_1e21_V_per_m2": 5.74, "asymmetry": 0.79}, "Zn": {"Vzz_1e21_V_per_m2": 4.37, "asymmetry": 0.36, "Vzz_axis": "along b", "isotope": "67Zn", "quadrupole_coupling_size_MHz": 12.9, "highest_NQR_line_MHz": 3.77}}}, "ground_state": {"method": "r²SCAN", "program": "dft", "energy_above_hull_meV_per_atom": 48, "magnetic_order": "none"}, "notes_on_the_results": {"notes": ["At Zr1, Zr2 and Rh, a coarser mesh of k-points may change the gradient by up to a quarter, or by 0.04 × 10²¹ V/m² where it is small.", "Where the asymmetry is near 1, Vzz's sign and axis say little."]}, "run_times": {"this_property": ["r²SCAN single point with electric field gradients, 2 runs (4 atoms): 27 s (5,400 k-points) and 56 s (13,068 k-points) on 16 vCPUs (Intel Xeon)."]}}